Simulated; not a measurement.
{"formula": "LiPrSn2", "space_group": "Cmcm", "property": "orbital make-up of the electronic states", "method": {"name": "r²SCAN, with Löwdin's projections of the states", "program": "our DFT code", "known_error": "In our tests on 61 crystals, our DFT code and VASP agreed within 0.05 eV on a centre and 1 point on a share nine times in ten, but another choice of orbitals often changes a share by 10 to 60% of itself, and typically moves a centre by 0.1 eV, or by 0.3 for an early metal's d and 0.7 for a metal's p."}, "notes": ["Our DFT code projects the states on free atoms' orbitals, made orthogonal by Löwdin's method, and our own script averages over energy, so counts and shares are approximate.", "A shell's centre is the mean energy of the middle 80% of its filled states, over all its element's atoms, and its marks are the means around their 10% and 90% points. Its count includes its share of the bonds, so a formally empty shell has one too.", "Energies are from the Fermi level, and states are counted down to −17 eV. A shell may have gaps between its marks, so its centre is a mean and needn't be a level. Weight in a distant band can pull a mark far out, and the centre too.", "Densities of states are of both spins, and are converged to about 5%, except beside narrow peaks and in dips. Those at the Fermi level are averaged over about 0.1 eV, so beside a steep edge they take in its tail.", "The rest of the states lies in shells that aren't named, such as most elements' outer s, or in no orbital, as between the atoms. Most metals' empty p shells aren't projected on, so their neighbours' counts and shares take in part of that weight.", "The d shell of Pr is wide enough to take in part of the neighbours' states, so its weight in the filled states and at the Fermi level can be too high.", "These states are calculated without spin–orbit coupling, which would split Sn 5p.", "The remaining notes are on the crystal's structure and ground state.", "A real form can lie above another if it is made at high pressure or temperature. DFT can also misrank two forms, as r²SCAN puts rutile above anatase, and hcp Co above bcc.", "Pr is calculated as trivalent, with its 4f electrons held in the core, so their moment and levels are left out. Its PAW file is pslibrary's, regenerated with an added f projector that was set by agreement with VASP.", "The ground state's values with spin–orbit coupling are our DFT code's without it, plus the changes that VASP finds in r²SCAN, since our DFT code can't add it with our PAW files that hold 4f electrons in the core."], "caution": "The crystal's structure or ground state is in some doubt; see the notes after the results.", "structure": {"cell": {"a": 4.542, "b": 19.247, "c": 4.502}, "sites": [["Li", "4c", 0, 0.1748, 0.25], ["Pr", "4c", 0, 0.3937, 0.25], ["Sn", "4c", 0, 0.0439, 0.25], ["Sn", "4c", 0, 0.7499, 0.25]], "relaxed_in": "r²SCAN", "starting_structure": "a calculated one from the Materials Project"}, "values": {"filled_shells": {"Pr 5d": {"electrons_per_atom": 2.2, "centre_eV": -2.17, "lower_mark_eV": -6.3, "upper_mark_eV": -0.6}, "Sn 5s": {"electrons_per_atom": 1.4, "centre_eV": -7.81, "lower_mark_eV": -9.7, "upper_mark_eV": -4.2}, "Sn 5p": {"electrons_per_atom": 3.0, "centre_eV": -2.74, "lower_mark_eV": -6.1, "upper_mark_eV": -1.2}}, "states_at_the_fermi_level_per_eV_per_atom": 0.26, "mean_states_per_eV_per_atom_in_ranges_from_the_fermi_level": {"−1.5 to 0 eV": 0.31, "−0.3 to 0 eV": 0.21, "0 to 0.3 eV": 0.32, "0 to 1.5 eV": 0.45}, "shares_at_the_fermi_level_percent": {"Pr 5d": 47, "Sn 5p": 39, "Sn 5s": 8, "the rest": 5}, "states_at_the_fermi_level_per_eV_per_atom_of_its_element": {"Pr 5d": 0.49, "Sn 5s": 0.044, "Sn 5p": 0.21}}, "ground_state": {"method": "r²SCAN", "program": "our DFT code", "energy_above_hull_meV_per_atom": 19, "magnetic_order_without_4f_moments": "none"}, "notes_on_the_results": {"notes": ["Within 1.5 eV of the Fermi level the density of states, per eV and atom and averaged over about 0.1 eV, is highest (0.75) at +1.45 eV. Within 1.5 eV of the Fermi level it is lowest (0.14) at −0.45 eV.", "The remaining notes are on the crystal's structure and ground state.", "Another structure of this formula, one built by analogy with a form of LiPrGe₂, in space group Pnma, lies 8 meV per atom below the crystal."]}, "run_times": {"this_property": ["Our DFT code, r²SCAN single point with density of states (8 atoms, 8×8×8 k-mesh, 15×15×15 k-mesh for the density of states): 26 s on 16 vCPUs (AMD EPYC)."]}}